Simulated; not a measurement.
{"formula": "K4Ge(P2S6)2", "space_group": "C2/c", "property": "relaxed structure and ground state", "method": {"name": "rev-vdW-DF2", "program": "VASP 6.6.1", "in_general": "The crystal is relaxed with density functional theory in VASP, a plane-wave PAW code, using rev-vdW-DF2, a nonlocal van der Waals functional, with spin. DFT starts from a learned potential's guess (PET-MAD or PET-OMat) where that lies near the starting structure, and from the starting structure too where the guess goes far. A few collinear magnetic orders are tried wherever a moment survives, and the relaxation keeps the starting symmetry unless such an order lowers it. All this is at 0 K, for perfectly ordered crystals, without zero-point energy, spin–orbit coupling or a Hubbard U. VASP gives the energies, forces and stresses, and our own optimiser moves the atoms and the cell, with the stress corrected for the finite cutoff."}, "structure": {"cell": {"a": 11.965, "b": 7.763, "c": 23.266, "beta": 99.6}, "sites": [["K", "8f", 0.0963, 0.0902, 0.1854], ["K", "8f", 0.1843, 0.4766, 0.5449], ["Ge", "4e", 0, 0.5433, 0.25], ["P", "8f", 0.0964, 0.2827, 0.8752], ["P", "8f", 0.15, 0.4364, 0.3841], ["S", "8f", 0.0407, 0.2985, 0.4206], ["S", "8f", 0.0696, 0.3215, 0.6781], ["S", "8f", 0.0797, 0.2048, 0.9541], ["S", "8f", 0.1461, 0.3746, 0.2916], ["S", "8f", 0.1917, 0.1449, 0.8286], ["S", "8f", 0.1881, 0.0698, 0.5777]], "relaxed_in": "rev-vdW-DF2", "starting_structure": "a measured one from the Crystallography Open Database", "before_relaxation": {"space_group": "C2/c", "cell": {"a": 12.169, "b": 7.838, "c": 23.185, "beta": 100.19}, "sites": [["K", "8f", 0.0974, 0.0821, 0.1841], ["K", "8f", 0.1862, 0.4786, 0.5458], ["Ge", "4e", 0, 0.5367, 0.25], ["P", "8f", 0.0955, 0.2906, 0.874], ["P", "8f", 0.1473, 0.4357, 0.3834], ["S", "8f", 0.0406, 0.3019, 0.4192], ["S", "8f", 0.0655, 0.3275, 0.6797], ["S", "8f", 0.0764, 0.2097, 0.9511], ["S", "8f", 0.1413, 0.3722, 0.2922], ["S", "8f", 0.1899, 0.159, 0.8285], ["S", "8f", 0.1951, 0.0711, 0.5783]]}}, "values": {"volume_Å3_per_atom": 25.37, "density_g_per_cm3": 2.3, "formation_energy_eV_per_atom": -0.698, "band_gap_eV": 1.9, "least_direct_gap_eV": 1.95, "magnetic_order": "none"}, "measured": ["Measured at an unlisted temperature: a = 12.169 Å, b = 7.838 Å, c = 23.185 Å and β = 100.19° (Morris et al., Journal of the American Chemical Society, 2012; COD 4119038). The relaxed volume is 2.1% smaller. In the measured cell, the relaxed fractional coordinates put every atom within 0.12 Å of its measured place."], "notes_on_the_results": {"notes": ["Relaxed K₄Ge(P₂S₆)₂: space group C2/c, 42 atoms in the primitive cell, 25.37 Å³ per atom, 2.30 g/cm³", "Neighbours: K1 has 9 S at 3.15 to 3.86 Å [1 more S at 4.24 Å]. K2 has 10 S at 3.25 to 3.89 Å [1 more S at 4.67 Å]. Ge has 4 S (2 at 2.25 and 2 at 2.27 Å) [GeS₄ tetrahedron, angles 103 to 124°]. P1 and P2 have 3 S at 1.97 to 2.20 Å and 1 P at 2.27 Å. S1 has 1 P at 1.99 Å and 4 K (3 at 3.17 to 3.42 and 1 at 3.89 Å). S2 has 1 P at 2.18 Å, 1 Ge at 2.25 Å (P–S–Ge 94°) and 2 K at 3.21 and 3.79 Å. S3 has 1 P at 1.97 Å and 3 K (1 at 3.33, 1 at 3.36 and 1 at 3.80 Å). S4 has 1 P at 2.20 Å, 1 Ge at 2.27 Å (P–S–Ge 100°) and 3 K (1 at 3.29, 1 at 3.47 and 1 at 3.75 Å). S5 has 1 P at 2.01 Å and 4 K (2 at 3.32 to 3.33 and 2 at 3.80 to 3.86 Å). S6 has 1 P at 1.99 Å and 3 K (1 at 3.15, 1 at 3.25 and 1 at 3.47 Å). The shortest K–P distance is 3.71 Å.", "Formation energy: −0.698 eV per atom, from bcc K (space group Im-3m), Ge (space group Fd-3m), black P (space group Cmce; measured enthalpies usually start from red P or else from white P, which lies higher) and orthorhombic S₈ (space group Fddd).", "Magnetism: no moments survive from a start with parallel spins.", "Band gap (rev-vdW-DF2): 1.90 eV, indirect, from a point near k = (0.37, 0, 0.38) to a point near k = (0, 0.19, 0). At their nearest, the two edges' k-points lie 0.28 Å⁻¹ apart. The least direct gap is 1.95 eV, at Γ. Here k is in the reciprocal axes of the conventional cell."]}, "run_times": {"this_calculation": ["The learned potential PET-MAD, first guess at the structure, which DFT may not use (42 atoms): 14 s on 4 vCPUs (AMD EPYC).", "VASP, rev-vdW-DF2 single point, 2 runs (42 atoms): 3.4 min (9 k-points, spin-polarised, light settings) and 5.7 min (24 k-points) on 32 vCPUs (AMD EPYC).", "The learned potential PET-OMat, finite-difference Hessian to precondition DFT's relaxation (42 atoms): 11 s on 4 vCPUs (AMD EPYC).", "VASP, rev-vdW-DF2 relaxation (42 atoms, 9 k-points, 5 steps): 13 min on 32 vCPUs (AMD EPYC).", "VASP, rev-vdW-DF2 single point with band energies (42 atoms, 12 k-points, bands at 79 k-points): 21 min on 32 vCPUs (AMD EPYC).", "Together these used 23 vCPU-hours."]}}